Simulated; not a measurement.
{"formula": "Na4Fe2(PO4)3", "space_group": "R-3c", "property": "refractive index and optical absorption", "method": {"name": "r²SCAN+U by independent particles, moved to HSE06's gap, without excitons, local fields, phonons or spin–orbit coupling", "program": "dft", "known_error": "We have no test on magnets, and in our tests on 54 other crystals with direct gaps over 1.2 eV, it missed the refractive index measured below the gap by 3% on average."}, "notes": ["HSE06 can hold up moments and open a false gap in a compound that is really a metal, as many with one d electron or a mixed valence are.", "The onsets share the error of HSE06's gap. In our tests on 44 magnetic insulators of 3d metals, HSE06 missed the measured gap, mostly an edge of absorption, by 0.7 eV on average, and was usually too wide.", "Coordinates of k are in the reciprocal axes of the conventional cell.", "The remaining notes are on the crystal's structure and ground state.", "In our tests on oxides, the gap in r²SCAN with a U missed measured ones by 0.5 eV on average, and was about as often too wide as too narrow.", "r²SCAN+U can choose the wrong magnetic order, or give one to a crystal that really has none."], "caution": "Some of these results are doubtful; see the notes after them.", "values": {"refractive_index_at_long_wavelengths": 2.53, "electronic_permittivity": 7.78, "refractive_index_at_589_nm": 1.65, "refractive_index_at_589_nm_by_polarisation": {"across c": 1.74, "along c": 1.48}, "birefringence_at_long_wavelengths": 2.483, "birefringence_at_589_nm": 0.266, "abbe_number": null, "onset_of_direct_absorption_at_1_per_μm_eV": 0.41, "onset_above_band_gap_eV": 0.0, "onset_of_direct_absorption_at_10_per_μm_eV": 0.43, "direct_absorption_at_589_nm_per_μm": 0, "efficiency_of_an_ideal_solar_cell_0.5_μm_thick_by_direct_absorption_percent": 0.5}, "structure": {"cell": {"a": 8.972, "c": 21.062}, "sites": [["Na", "6b", 0, 0, 0], ["Na", "18e", 0.3647, 0, 0.25], ["Fe", "12c", 0, 0, 0.1489], ["P", "18e", 0.7011, 0, 0.25], ["O", "36f", 0.0101, 0.2061, 0.6903], ["O", "36f", 0.016, 0.1873, 0.4172]], "relaxed_in": "r²SCAN+U (U = 2.5 eV on Fe)", "starting_structure": "a measured one from the Crystallography Open Database"}, "ground_state": {"method": "r²SCAN+U", "program": "dft", "energy_above_hull_meV_per_atom": 14, "magnetic_order": "antiferromagnetic"}, "notes_on_the_results": {"notes": ["Every transition is moved up by 0.22 eV, which makes the least direct gap 0.41 eV, as in HSE06. That is also its band gap.", "The transition across r²SCAN+U's least direct gap, at the zone-boundary point k = (0, 0, 1.5), is weak: its Kane energy 2|p|²/m is 0.02 eV, as a mean over polarisations (0.00 across c and 0.06 along c). No transition at that point up to 3.0 eV higher has a mean Kane energy of 1 eV. But absorption is strong just above that gap, so the transition across the least direct gap doesn't describe the edge.", "Some polarisation reaches 1 per μm at 0.41 eV, and each has done so by 2.54 eV. But they don't all reach it at once until 4.19 eV. By axis, it is first reached at 2.53 eV across c and 0.41 eV along c.", "Up to 7 eV, the mean ε₂, smoothed by 0.1 eV, has peaks of 13 at 0.4 eV, 0.32 at 3.1 eV, 1.1 at 4.8 eV and 1.2 at 5.7 eV.", "The mean index rises by 0.0874 from 656 to 486 nm, for an Abbe number of 7.5, which doesn't count, since the crystal absorbs at or near those wavelengths.", "The mean indices, the absorption, its onsets and the efficiency are from n and k averaged over the three principal polarisations, whose permittivities are the eigenvalues of the complex tensor. The electronic permittivity is the mean of those eigenvalues in the static limit, and so needn't be the mean index squared.", "Sunlight (AM1.5G) offers 66.9 mA/cm² above the band gap of 0.41 eV, of which a film 500 nm thick on a mirror, with no reflection at its front, absorbs 5.6. With only the radiative loss of a perfect absorber with that gap, a film's efficiency would be 0.5%. That is as uncertain as the absorption near the edge.", "At photon energies where a polarisation has a negative ε₁ and an ε₂ under 0.05, it reflects light and hardly absorbs it, so its k counts as zero in the absorption, the onsets and the efficiency. That holds for a uniform film, and for these smeared lines, which have no far tails. Lines with tails could absorb much of that light, and so could a film of very fine grains, unless all three ε₁ are negative. Counting that k would raise the efficiency from 0.5 to 3.4%.", "The shift exceeds the gap that it corrects, so the strength of the absorption near the edge is uncertain. Where that absorption is strong, the index is uncertain too, even at long wavelengths. In a magnet one shift for all transitions is crude, and those within an ion's own shell, which colour many such crystals, are missing."]}, "run_times": {"this_property": ["HSE06 single point with band energies, 3 runs (42 atoms, 16 k-points, spin-polarised): from 2.0 min (bands at 2 k-points) to 2.5 min (bands at 3 k-points) on 16 vCPUs (AMD EPYC), summing to 6.7 min.", "PBEsol+U single point, 2 runs (42 atoms, 9 k-points, spin-polarised): 18 to 19 s each on 4 vCPUs (AMD EPYC).", "PBEsol+U search for the lowest filling of the orbitals (42 atoms, 9 k-points, spin-polarised, light settings): 91 s on 4 vCPUs (AMD EPYC).", "r²SCAN+U single point with independent-particle optics (42 atoms, 108 k-points, 287 bands, k·p interpolation between the k-points, spin-polarised): 2.1 min on 16 vCPUs (AMD EPYC).", "r²SCAN+U single point with independent-particle optics (42 atoms, 108 k-points, 1 k-point for the optics, 68 empty bands, spin-polarised): 96 s on 16 vCPUs (AMD EPYC).", "Together these used 2.9 vCPU-hours."]}}